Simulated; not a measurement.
{"series": "Capture at the (+2/+1) level of a vacancy on a cation's site, in several hosts", "what_changes": "the host", "about": "These values are gathered from the members' own records, and the series may have further members that aren't given here. A pair of members is compared in the methods that have both. The methods disagree on it if two put it in opposite orders, each by more than any stated margin, and it's otherwise too close to tell if one is within that margin. Signs are counted likewise. A percentage is null where the mean size is within the margin. Agreement between methods doesn't show that they're right.", "quantities": [{"quantity": "the level above the valence band, in eV", "methods_and_checks": ["DFT, in supercells of 120 to 224 sites, with the screened hybrid HSE06, r²SCAN with 1/ε∞ of exact exchange (DD-r²SCAN), the middle-range hybrid HISS and plain r²SCAN. Each has its own band edges and its own curves, along the line between the two charges' minima. A small v is a vacancy. HSE06's levels passed their lab check, missing 55 measured ones, mostly in Si, Ge and GaN, by 0.13 eV on average (10% of the gap), while HISS's and r²SCAN's failed it. HSE06's differences within a host missed by 0.14 eV, nearly their own mean size, its only three in oxides were about 0.4 eV too shallow, and no gate oxide or silicon nitride was checked."], "members": [{"member": "v_In in bixbyite In₂O₃", "note": "It lies on site 2 of In's 2 kinds (6 O at a mean 2.19 Å in the crystal). Its own record has further notes. It's outside the gap in r²SCAN. The search for starts, in HSE06 or r²SCAN, met a state well under its own lowest v_In(+1), at this charge or another, in which the host had rearranged further or another defect had formed. That state wasn't taken as a start.", "HSE06": 0.57, "DD-r²SCAN": 1.14, "HISS": 1.11, "r²SCAN": -0.12}, {"member": "v_Ga in β-Ga₂O₃", "note": "It lies on site 1 of Ga's 2 kinds (4 O at a mean 1.84 Å in the crystal). Its own record has further notes. It's outside the gap in r²SCAN. The search for starts, in HSE06 or r²SCAN, met a state well under its own lowest v_Ga(+2), at this charge or another, in which the host had rearranged further or another defect had formed. That state wasn't taken as a start."}, {"member": "v_Al in rhombohedral LaAlO₃", "note": "Its own record has further notes. It's outside the gap in r²SCAN. The search for starts, in HSE06 or r²SCAN, met a state well under its own lowest v_Al(+2), at this charge or another, in which the host had rearranged further or another defect had formed. That state wasn't taken as a start. The search for starts, in HSE06 or r²SCAN, met a state well under its own lowest v_Al(+1), at this charge or another, in which the host had rearranged further or another defect had formed. That state wasn't taken as a start.", "HSE06": 0.61, "DD-r²SCAN": 1.08, "HISS": 1.07, "r²SCAN": 0.0}, {"member": "v_La in rhombohedral LaAlO₃", "note": "Its own record has further notes.", "HSE06": 0.21, "DD-r²SCAN": 0.69, "HISS": 0.66}, {"member": "v_Y in bixbyite Y₂O₃", "note": "It lies on site 2 of Y's 2 kinds (6 O at a mean 2.28 Å in the crystal). Its own record has further notes. It's outside the gap in r²SCAN.", "HSE06": 0.68, "DD-r²SCAN": 1.49, "HISS": 1.31, "r²SCAN": -0.08}, {"member": "v_Sc in bixbyite Sc₂O₃", "note": "It lies on site 2 of Sc's 2 kinds (6 O at a mean 2.12 Å in the crystal). Its own record has further notes.", "HSE06": 0.69, "HISS": 1.27, "r²SCAN": 0.03}, {"member": "v_Zr in zircon, ZrSiO₄", "note": "Its own record has further notes. Its +2 is a form that was reached from a neighbouring charge, 0.42 eV (7% of the gap) under its start, and other members may have such a form uncounted.", "HSE06": 0.78, "HISS": 1.39, "r²SCAN": 0.09}, {"member": "v_Mg in rock-salt MgO", "note": "Its own record has further notes. It's outside the gap in r²SCAN.", "HSE06": 0.04, "DD-r²SCAN": 1.12, "HISS": 0.52}, {"member": "v_Al in θ-Al₂O₃", "note": "It lies on site 1 of Al's 2 kinds (4 O at a mean 1.77 Å in the crystal). Its own record has further notes. The search for starts, in HSE06 or r²SCAN, met a state well under its own lowest v_Al(+2), at this charge or another, in which the host had rearranged further or another defect had formed. That state wasn't taken as a start.", "HSE06": 0.1, "DD-r²SCAN": 1.15, "HISS": 0.54}, {"member": "v_Hf in hafnon, HfSiO₄", "note": "Its own record has further notes. It's outside the gap in r²SCAN.", "HSE06": 0.75, "DD-r²SCAN": 1.58, "HISS": 1.38, "r²SCAN": 0.0}, {"member": "v_Al in α-Al₂O₃", "note": "Its own record has further notes. The search for starts, in HSE06 or r²SCAN, met a state well under its own lowest v_Al(+2), at this charge or another, in which the host had rearranged further or another defect had formed. That state wasn't taken as a start.", "HSE06": 0.73, "DD-r²SCAN": 1.78, "HISS": 1.23, "r²SCAN": 0.11}]}, {"quantity": "the mean of the two charges' relaxation energies, in eV"}, {"quantity": "the classical barrier to capturing an electron, in eV, where the level is in the gap and the curves give one under 2.5", "methods_and_checks": ["DFT, in supercells of 120 to 224 sites, with the screened hybrid HSE06, r²SCAN with 1/ε∞ of exact exchange (DD-r²SCAN), the middle-range hybrid HISS and plain r²SCAN. Each has its own band edges and its own curves, along the line between the two charges' minima. A small v is a vacancy. These missed their lab check: half of 16 in HSE06 were 0.12 to 2.3 eV where the measured activation energy is under 0.09, so a high one doesn't show that the real capture is slow."], "members": [{"member": "v_In in bixbyite In₂O₃", "note": "It lies on site 2 of In's 2 kinds (6 O at a mean 2.19 Å in the crystal). Its own record has further notes. HSE06's, DD-r²SCAN's and HISS's rest on an extended curve."}, {"member": "v_Ga in β-Ga₂O₃", "note": "It lies on site 1 of Ga's 2 kinds (4 O at a mean 1.84 Å in the crystal). Its own record has further notes. HSE06's, DD-r²SCAN's and HISS's rest on an extended curve."}, {"member": "v_Al in rhombohedral LaAlO₃", "note": "Its own record has further notes. HSE06's, DD-r²SCAN's and HISS's rest on an extended curve."}, {"member": "v_La in rhombohedral LaAlO₃", "note": "Its own record has further notes. HSE06's is over 2.5."}, {"member": "v_Y in bixbyite Y₂O₃", "note": "It lies on site 2 of Y's 2 kinds (6 O at a mean 2.28 Å in the crystal). Its own record has further notes. HSE06's is over 2.5. HISS's rests on an extended curve."}, {"member": "v_Sc in bixbyite Sc₂O₃", "note": "It lies on site 2 of Sc's 2 kinds (6 O at a mean 2.12 Å in the crystal). Its own record has further notes. HSE06's is over 2.5. In HSE06 v_Sc(+1) changes its electronic state on the way to the conduction band, probably as its remaining hole hops to the carrier's atom."}, {"member": "v_Zr in zircon, ZrSiO₄", "note": "Its own record has further notes. Its +2 is a form that was reached from a neighbouring charge, 0.42 eV (7% of the gap) under its start, and other members may have such a form uncounted. HSE06's is over 2.5."}, {"member": "v_Mg in rock-salt MgO", "note": "Its own record has further notes. HSE06's is over 2.5."}, {"member": "v_Al in θ-Al₂O₃", "note": "It lies on site 1 of Al's 2 kinds (4 O at a mean 1.77 Å in the crystal). Its own record has further notes. HSE06's is over 2.5."}, {"member": "v_Hf in hafnon, HfSiO₄", "note": "Its own record has further notes. HSE06's is over 2.5."}, {"member": "v_Al in α-Al₂O₃", "note": "Its own record has further notes. HSE06's is over 2.5."}]}, {"quantity": "the classical barrier to capturing a hole, in eV, where the level is in the gap and the curves give one under 2.5", "methods_and_checks": ["DFT, in supercells of 120 to 224 sites, with the screened hybrid HSE06, r²SCAN with 1/ε∞ of exact exchange (DD-r²SCAN), the middle-range hybrid HISS and plain r²SCAN. Each has its own band edges and its own curves, along the line between the two charges' minima. A small v is a vacancy. These missed their lab check: half of 16 in HSE06 were 0.12 to 2.3 eV where the measured activation energy is under 0.09, so a high one doesn't show that the real capture is slow."], "members": [{"member": "v_In in bixbyite In₂O₃", "note": "It lies on site 2 of In's 2 kinds (6 O at a mean 2.19 Å in the crystal). Its own record has further notes. DD-r²SCAN's rests on an extended curve.", "HSE06": 0.04, "DD-r²SCAN": 0.0, "HISS": 0.0}, {"member": "v_Ga in β-Ga₂O₃", "note": "It lies on site 1 of Ga's 2 kinds (4 O at a mean 1.84 Å in the crystal). Its own record has further notes."}, {"member": "v_Al in rhombohedral LaAlO₃", "note": "Its own record has further notes. HSE06's and DD-r²SCAN's rest on an extended curve.", "HSE06": 0.06, "HISS": 0.02}, {"member": "v_La in rhombohedral LaAlO₃", "note": "Its own record has further notes. HSE06's and DD-r²SCAN's rest on an extended curve.", "DD-r²SCAN": 0.04, "HISS": 0.09}, {"member": "v_Y in bixbyite Y₂O₃", "note": "It lies on site 2 of Y's 2 kinds (6 O at a mean 2.28 Å in the crystal). Its own record has further notes. HSE06's and DD-r²SCAN's rest on an extended curve.", "HISS": 0.0}, {"member": "v_Sc in bixbyite Sc₂O₃", "note": "It lies on site 2 of Sc's 2 kinds (6 O at a mean 2.12 Å in the crystal). Its own record has further notes. r²SCAN's rests on an extended curve.", "DD-r²SCAN": 0.0, "HISS": 0.0}, {"member": "v_Zr in zircon, ZrSiO₄", "note": "Its own record has further notes. Its +2 is a form that was reached from a neighbouring charge, 0.42 eV (7% of the gap) under its start, and other members may have such a form uncounted. HSE06's, DD-r²SCAN's and r²SCAN's rest on an extended curve.", "HSE06": 0.03, "HISS": 0.0}, {"member": "v_Mg in rock-salt MgO", "note": "Its own record has further notes."}, {"member": "v_Al in θ-Al₂O₃", "note": "It lies on site 1 of Al's 2 kinds (4 O at a mean 1.77 Å in the crystal). Its own record has further notes. HSE06's rests on an extended curve.", "DD-r²SCAN": 0.02}, {"member": "v_Hf in hafnon, HfSiO₄", "note": "Its own record has further notes. HSE06's and DD-r²SCAN's rest on an extended curve.", "HSE06": 0.06, "DD-r²SCAN": 0.0}, {"member": "v_Al in α-Al₂O₃", "note": "Its own record has further notes. DD-r²SCAN's rests on an extended curve.", "HSE06": 0.06, "HISS": 0.02}]}]}